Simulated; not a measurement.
{"property": "binding of a point defect to a dislocation", "host": "BAs", "host_structure": "zinc-blende", "dislocation": "90° Shockley partial", "burgers_vector": "1/6⟨112⟩, 1.95 Å long", "line": "⟨110⟩", "glide_plane": "{111}", "core": "B core", "form": "glide set, with the double-period reconstruction", "defect": "C in place of B", "series": ["Substitutes for B, and its vacancy, at the 90° Shockley partial (B core; double period) in BAs, by defect", "C in place of B at the dislocations of BAs, by dislocation"], "definition": "The defect's energy in the perfect crystal less that at its best place found at the core, each over the same cell without it, so that a positive value means attraction. The defect is defined by the atoms added and removed, and may take any shape. The main value has the Fermi level at the middle of each method's own gap, and on each side the charge that HSE06 makes stable there, among those found. The cores' own bands keep their filling.", "cell": "A periodic cell of 576 atoms, 13.5 Å long along the line, has two straight dislocations of opposite sign, joined by a ribbon of intrinsic stacking fault. Each lies 17 Å from the nearest other, and the cell was strained to cancel its mean stress, except along the line. The two cores are chemically unlike, and can carry opposite charges, which shifts each one's electrostatic potential. One dislocation takes the defect.", "method": "Plane-wave PAW DFT in our DFT code, at 0 K, with no vibrations or spin–orbit coupling. Every run has a cutoff of 330 eV (the middle of its fade, and below the program's default for many elements), with our DFT code's larger frozen core for As, and Gaussian smearing of 0.01 eV. r²SCAN relaxed the structures, at its own lattice. The values in HSE06 and a dielectric-dependent r²SCAN hybrid (10.7% exact exchange, which is 1/ε∞ in r²SCAN) are single points on those. Each supercell's energy follows our DFT code's search for lower electronic states, magnetic ones included. The reference is a perfect supercell of 576 atoms with the same length along the line. Forces are under 0.02 eV/Å, at the k-point (¼, ¼, ¼). Charged cells have Kumagai and Oba's correction, with r²SCAN's static permittivity (a mean of 9.4), and the two cells are aligned by the potential at the atoms farthest from the cores. A charge counts only where our own test finds its carriers bound to the defect, and not spread through the cell or along a core. A carrier that only a hybrid's own relaxation would trap is missed.", "search": "At the core the learned potential PET-MAD made 66 relaxations, from unlike sites and from random leaps. At each charge of the main search another learned potential relaxed 46 starts. DFT relaxed 12 structures: the lowest of those and some sites picked for their strain or bonding, and at other charges its own lowest and some with a bond opened. The perfect crystal was searched likewise, with 6 in DFT.", "known_errors": "This kind of calculation missed its small check against measurements. In Si, r²SCAN binds neutral O 44% and neutral B 90% more strongly than measured, and neutral Au 53% more weakly, though measurements average over sites. A weaker check of sites, mostly against images of nitride alloys, passed with 9 of 10: in eight cases in GaN, AlN and diamond (four from one experiment) r²SCAN puts the solute on the observed side of the core, as its size alone would, and in GaN it picks the dislocation that gathers more Al, but not the one that gathers more Mg. Binding energies in other hosts, and the charge levels, are unchecked. In 15 repeats, a cell with 1.8 times the atoms changed r²SCAN's binding by 0.025 eV (3%) on average, and by up to 0.08 eV (20%) for a charged dopant in GaAs. In 5, a longer line changed it by 0.016 eV (1%) on average. In 29 random cases, two searches from different seeds, one twice as wide and neither with exchanges of atoms, gave main values within 0.05 eV in 25. For a vacancy and an interstitial in SiC they differed by 0.6 and 0.7 eV (19 and 66%). In 6 cases the energy at some charge differed by over 0.1 eV, so the other charges and the levels are less sure. On 67 bindings in 14 semiconductors, r²SCAN in VASP differed by 0.024 eV (2%) on average, and at most by 0.18 eV (43%), for Cu in InP. That leaves out five in which VASP ended in another spin state, and those in which it gave no value. In 58 tests of r²SCAN, PBEsol and RPBE on small cells, these settings gave forces within 0.5% of those at 600 eV with the default cores.", "doubts": ["A charged defect's binding here includes the electrostatic potential of a charged line, which depends on the distance to the other core, and in a real crystal on its screening.", "Some of these results are doubtful; see the notes after them."], "charge": {"at_the_core": 1, "in_the_perfect_crystal": 1}, "binding_energy_eV": {"r²SCAN": 1.05, "HSE06": 1.05, "dielectric-dependent r²SCAN hybrid": 1.08}, "agreement": "All find attraction. They span 0.03 eV, or 3% of their mean size.", "by_charge": {"+1": {"r²SCAN at the core": "1 B + 3 As at 1.70–2.15 Å, 0.0 μB", "r²SCAN in the perfect crystal": "4 As at 2.05 Å, 0.0 μB", "binding_eV": {"r²SCAN": 1.05, "HSE06": 1.05}}, "0": {"r²SCAN at the core": "changes the other dislocation's bonds, probably by passing carriers to it", "r²SCAN in the perfect crystal": "4 As at 2.07 Å, 1.0 μB"}, "−1": {"r²SCAN at the core": "changes the other dislocation's bonds, probably by passing carriers to it", "r²SCAN in the perfect crystal": "4 As at 2.08 Å, 0.0 μB, and metastable, as freeing carriers to a band gains 0.06 eV"}, "−3": {"r²SCAN at the core": "not calculated", "r²SCAN in the perfect crystal": "leaves electrons in a band"}}, "charge_levels": {"about": "Transitions between the charges that count, in eV above the perfect crystal's valence edge, so with no shallow, hydrogen-like ones. HSE06 has only the charges that r²SCAN makes stable, or nearly so, in or near its gap, at the core or in the crystal. The core's are given only within the window in which the clean core stays neutral, as judged by the clean array's bands and by opening a bond to trap two carriers.", "r²SCAN": {"crystal's_gap": 1.4, "in_the_perfect_crystal": {"+1/0": 1.22}, "window": [0.11, 0.54], "at_the_core": "none found", "binding_eV_with_the_Fermi_level_at_the_window's_ends": [1.05, 1.05]}, "HSE06": {"crystal's_gap": 1.84, "in_the_perfect_crystal": {"+1/0": 1.65}, "window": [0.13, 0.98], "at_the_core": "none found", "binding_eV_with_the_Fermi_level_at_the_window's_ends": [1.05, 1.05]}}, "by_place": {"about": "r²SCAN's binding at each unlike place that it relaxed, with the charge +1 there and in the perfect crystal.", "columns": ["x from the core's middle (Å)", "y", "the clean site's volume (% over the crystal's)", "nearest atoms", "binding (eV)"], "rows": [[-0.7, 0.2, -7.5, "1 B + 3 As at 1.70–2.15 Å", 1.05], [0.7, 0.2, -6.4, "1 B + 3 As at 1.70–2.19 Å", 1.01], [2.4, 0.2, -4.0, "1 B + 3 As at 1.71–2.20 Å", 1.0], [1.9, 2.9, -7.7, "4 As at 1.97–2.05 Å", 0.96], [-0.1, -2.7, 7.9, "4 As at 2.05–2.15 Å", 0.16], [7.9, -8.4, 0.3, "4 As at 2.05–2.06 Å", 0.0, "between the dislocations"]]}, "structures_in_r²SCAN": {"about": "Of the main states. Atoms are given in Å from the guest, with z along the line, and at the core y normal to {111}. The crystal's nearest neighbours are 2.07 Å apart. A Löwdin charge depends on its basis, and suits only a comparison of the two places.", "clean_core": {"period_ang": 6.77, "in_6.77_ang_of_line": {"rings_of_3_4_5_or_7_atoms": {"5": 4, "7": 8}, "atoms_without_their_four_usual_neighbours": {"B bonded to 3 As and 1 B": 4}}, "shortest_and_longest_bonds_ang": {"B–As": [2.0, 2.22], "B–B": [1.79, 1.79]}, "least_and_greatest_bond_angle_deg": [91, 134]}, "at_the_core": {"ang_from_the_core's_middle": 0.7, "side": "level with its middle", "clean_site's_Voronoi_volume_percent_over_the_crystal's": -7.5, "clean_site's_neighbours": {"As": 3, "B": 1}, "electron's_potential_energy_at_the_clean_site_over_the_far_atoms'_eV": 0.96, "nearest_atoms": "1 B + 3 As at 1.70–2.15 Å", "ang_off_its_site": 0.04, "host_atoms_that_moved_over_0.3_bonds": 0, "Lowdin_charge_e": -0.49, "moment_added_to_the_cell_muB": 0.0, "charge_correction_eV": 0.09, "atoms": ["C 0.00 0.00 0.00", "B -1.57 0.00 -0.66", "As 1.23 -0.82 -1.36", "As 0.60 1.93 0.48", "As 0.08 -0.83 1.99", "B -0.23 2.69 -1.19", "As -2.77 -0.88 0.75", "B -1.85 -0.18 2.42", "As -2.11 1.97 -1.02", "B 0.79 -2.88 -1.11", "B 3.19 -0.18 -0.96", "B -0.24 2.65 2.24", "As 0.75 1.97 -2.91", "B 1.38 -0.01 3.32", "B 2.56 2.57 0.64", "As -2.51 -0.86 -2.55", "B 1.35 0.00 -3.43", "As -2.10 1.91 2.35", "B 0.56 -2.91 2.22"]}, "in_the_perfect_crystal": {"nearest_atoms": "4 As at 2.05 Å", "ang_off_its_site": 0.0, "host_atoms_that_moved_over_0.3_bonds": 0, "Lowdin_charge_e": -0.61, "moment_added_to_the_cell_muB": 0.0, "charge_correction_eV": 0.09, "atoms": ["C 0.00 0.00 0.00", "As -1.93 -0.68 0.00", "As 0.00 2.05 0.00", "As 0.97 -0.68 1.68", "As 0.97 -0.68 -1.68", "B -0.98 2.74 1.70", "B -2.91 0.01 -1.70", "B -0.98 2.74 -1.70", "B -2.91 0.01 1.70", "B 0.97 -2.76 1.67", "B -1.93 -2.76 0.00", "B 0.97 -2.76 -1.67", "B 2.93 0.01 1.67", "B 2.93 0.01 -1.67", "B 1.96 2.74 0.00", "B -0.01 0.01 3.37", "B -0.01 0.01 -3.37"]}}, "notes_on_the_results": {"doubts": ["In r²SCAN the clean cell would itself take up charge at that Fermi level, so the neutral line isn't the true reference there."]}, "run_times": ["r²SCAN relaxation of the host alone in the dipole's cell, with a search for lower electronic states, in our DFT code (576 atoms): 20 s on one H100.", "a search of a defect's sites and shapes, with the learned potential PET-MAD, 2 runs (576 atoms): 211 to 337 s each on 16 vCPUs (AMD EPYC, AMD EPYC 9755).", "r²SCAN relaxation of the defect in the dipole's cell, with a search for lower electronic states, in our DFT code, 12 runs (576 atoms): 21 to 49 s each on one H100.", "relaxations with a learned potential, and not DFT, 7 runs (576 atoms): 3 to 11 s each on one shared H100.", "HSE06 single point of the defect in the dipole's cell, with a search for lower electronic states, in our DFT code (576 atoms): 34 s on one H100.", "HSE06 single point of the host alone in the dipole's cell, with a search for lower electronic states, in our DFT code (576 atoms): 34 s on one H100.", "r²SCAN relaxation of carriers that the clean core traps, in the dipole's cell, with a search for lower electronic states, in our DFT code, 2 runs (576 atoms): 23 to 40 s each on one H100.", "dielectric-dependent r²SCAN hybrid single point of the defect in the dipole's cell, with a search for lower electronic states, in our DFT code (576 atoms): 43 s on one H100.", "dielectric-dependent r²SCAN hybrid single point of the host alone in the dipole's cell, with a search for lower electronic states, in our DFT code (576 atoms): 42 s on one H100.", "r²SCAN relaxation of the host alone in the perfect supercell, with a search for lower electronic states, in our DFT code (576 atoms): 20 s on one H100.", "r²SCAN relaxation of the defect in the perfect supercell, with a search for lower electronic states, in our DFT code, 6 runs (576 atoms): 23 to 52 s each on one H100.", "HSE06 single point of the defect in the perfect supercell, with a search for lower electronic states, in our DFT code, 3 runs (576 atoms): 35 to 54 s each on one H100.", "HSE06 single point of the host alone in the perfect supercell, with a search for lower electronic states, in our DFT code (576 atoms): 38 s on one H100.", "dielectric-dependent r²SCAN hybrid single point of the defect in the perfect supercell, with a search for lower electronic states, in our DFT code (576 atoms): 46 s on one H100.", "dielectric-dependent r²SCAN hybrid single point of the host alone in the perfect supercell, with a search for lower electronic states, in our DFT code (576 atoms): 47 s on one H100."]}